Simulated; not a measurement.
{"formula": "ScMgAg4", "space_group": "C2/m", "property": "plasma frequency and Fermi velocity", "method": {"name": "r²SCAN", "program": "The DFT code and BoltzTraP2 26.3.1", "known_error": "In our tests on 28 metals, its plasma frequencies missed the measured ones by 13% in the median and were mostly too high, most of all in the magnets Fe and FeSn, at 1.7 and 2.6 times the measured."}, "notes": ["BoltzTraP2 interpolated the bands from 516 irreducible k-points. The sums over the Fermi surface are at 300 K, without spin–orbit coupling. The plasma frequency is Drude's, unscreened. All electrons are taken to have one mean free path λ, which isn't calculated. Correlations that make electrons heavier are left out."], "structure": {"cell": {"a": 9.594, "b": 3.549, "c": 6.833, "beta": 110.11}, "sites": [["Sc", "2a", 0, 0, 0], ["Mg", "2c", 0, 0, 0.5], ["Ag", "4i", 0.3314, 0, 0.1703], ["Ag", "4i", 0.3363, 0, 0.6629]], "relaxed_in": "r²SCAN", "starting_structure": "a calculated one from the Alexandria database"}, "values": {"plasma_frequency_eV": 5.24, "rms_fermi_velocity_1e5_m_per_s": 6.49, "resistivity_times_mean_free_path_1e-16_ohm_m2": 12.2, "lowest_plasma_frequency_eV": 5.0, "highest_plasma_frequency_eV": 5.67, "resistivity_times_mean_free_path_along_best_axis_1e-16_ohm_m2": 10.8, "resistivity_times_mean_free_path_along_worst_axis_1e-16_ohm_m2": 13.5}, "ground_state": {"method": "r²SCAN", "program": "dft", "energy_above_hull_meV_per_atom": 33, "magnetic_order": "none"}, "notes_on_the_results": {"notes": ["The plasma frequency is 5.67 eV at 4° from c, 5.01 at 4° from the normal to the bc plane and 5.00 along b, with a root mean square of 5.24. On their own k-mesh, these sums have 0.45 states per eV and atom at the Fermi level.", "The resistivity times λ is 10.8 × 10⁻¹⁶ Ω m² at 2° from c, 12.6 at 2° from the normal to the bc plane and 13.5 along b, with a harmonic mean of 12.2."]}, "run_times": {"this_property": ["r²SCAN single point with band energies, 3 runs (6 atoms, 480 k-points): from 9 s (bands at 209 k-points) to 12 s (bands at 516 k-points) on 16 vCPUs (Intel Xeon), summing to 32 s.", "BoltzTraP2, band interpolation and Boltzmann transport, 2 runs (6 atoms, 4 bands): 6 s (209 irreducible k-points) and 7 s (516 irreducible k-points) on 4 vCPUs (AMD EPYC).", "Together these used 9.4 vCPU-minutes."]}}